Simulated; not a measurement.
{"material": "amorphous SiO₂/largely crystalline HfO₂ with an oxide layer of 50% Ac and 50% Ge", "family": "dipole layers between amorphous silica and largely crystalline hafnia", "design": {"dopant": "Ge", "codopant": "Ac", "share": 50}, "added_cations_1e14_per_cm2": {"Ac": 3.63, "Ge": 3.63}, "method": "Learned potentials made this structure. NEP89 quenched the two films, and PET-MAD relaxed them, and then, with every mass set to 25 u, melted the middle of the stack at 5000 K, held it at 3200 K for 4.5 ps, cooled it to 1400 K in 9 ps and then to 100 K, and relaxed it. r²SCAN at 500 eV (PAW, Γ point, dipole correction) then relaxed it for up to 12 steps, towards 0.12 eV/Å. Atoms tagged 0 stayed where the potentials put them, and those tagged 2 moved as one body. The undoped stacks' and crystalline oxides' values were calculated beforehand in the DFT code, with the same PAW files. A threshold shift is the vacuum step of a blank, which is the same stack with a layer of HfO₂, less this stack's.", "check_against_measurements": "This method missed its check: for six elements, differences between mean shifts were 0.32 V off, where 0.25 was allowed and predicting no change gives 0.44. That supports a large change's direction, and not its size. The other quantities are unchecked. No measured shift was compared for Ac. No measured shift was compared for Ge.", "limits": "There is no silicon channel, gate metal or fixed charge, and the layer was put at the interface by hand. The potentials have no explicit long-range electrostatics. PET-MAD's energies favour large dipoles more than r²SCAN's do, so it probably exaggerates differences between layers. The slab's free faces can set its gap. The melt's height is fixed by an assumed volume for each oxide, which the added thickness mostly repeats.", "note": "This is one small glass. Its step scatters from glass to glass by 0.6 to 1.2 V, depending on the layer, so only the mean of many is a prediction. A state's shares are as the DFT code divides it among the atoms, and another division would give other shares.", "zero_of_the_shifts": "The blank only adds HfO₂ to HfO₂, which should shift nothing, yet its vacuum step lies 0.26 ± 0.05 V from that of the stack with no layer, for an unknown cause. So the zero of these shifts is unsure by about that much, and those from the blank were mostly more negative than the measured ones.", "threshold_shift_of_all_cells_V": {"mean": -0.442, "standard_error": 0.082, "cells": 124, "mean_from_the_stack_with_no_layer": -0.177}, "r2SCAN": {"vacuum_step_hafnia_less_silica_eV": -2.801, "slab_gap_eV": 2.601, "highest_filled_state_shares": {"Si": 0.04, "O": 0.94, "Hf": 0.0, "Ge": 0.0, "Ac": 0.02}, "lowest_empty_state_shares": {"Si": 0.0, "O": 0.44, "Hf": 0.56, "Ge": 0.0, "Ac": 0.0}, "threshold_shift_V": 1.84, "largest_force_left_eV_per_angstrom": 0.057, "dopants": {"Ac": {"effective_coordination_number": 6.18, "oxygen_bond_angstrom": 2.585, "share_of_its_oxygens_on_Si": 0.48, "share_of_its_oxygens_on_Hf": 0.48}, "Ge": {"effective_coordination_number": 4.15, "oxygen_bond_angstrom": 1.77, "share_of_its_oxygens_on_Si": 0.44, "share_of_its_oxygens_on_Hf": 0.38}}, "Si_O_Si_bridges": 39, "oxygens_on_one_Si": 18, "O_O_bonds": 0}, "structure_from_the_learned_potentials": {"cell_angstrom": [10.5, 10.5, 29.0], "elements": "Si O Si O O Si Si O Si O O O O Si O Si O O O O Si O Si O O Si Si Si O O O O Si O O Si O O O Si O O O Si O Si O O O O O O O Si Si O O O O O O O Si Si Si O Si O O Si O O Hf Hf Hf Hf Hf O O O Hf Hf O Hf Hf O O O O O O Hf O O O O O O Hf Hf O Hf O O O O O O Hf O O O Hf O Hf O Hf Hf O O O O O Hf O Hf O O O O O Hf Hf O Hf Hf O O O O O O O O O O O O Ge O O O Ac O Ac O O Ac Ge O Ge Ac O O Ge O", "tags": "1111001010010000000001011110000101010010101000101011001100011111111100112221222221112211211212121111121211121212221211212212121212211221211121221111111111111111111111", "positions_angstrom": [[7.116, 4.796, 8.94], [4.465, 0.478, 11.57], [0.615, 1.872, 10.941], [9.792, 1.451, 11.805], [0.617, 8.298, 5.596], [5.634, 7.336, 8.277], [4.28, 4.111, 15.628], [6.863, 6.361, 8.727], [8.541, 8.07, 12.949], [8.092, 10.269, 7.673], [0.619, 5.64, 5.732], [4.924, 7.939, 9.607], [3.835, 1.949, 5.106], [0.667, 4.243, 6.562], [4.625, 6.351, 7.451], [8.202, 0.136, 6.078], [4.425, 3.103, 7.348], [7.179, 9.641, 5.266], [0.771, 4.534, 8.161], [8.822, 2.155, 8.307], [4.677, 1.736, 8.186], [5.862, 4.261, 9.851], [8.435, 2.931, 6.94], [10.428, 6.272, 10.117], [5.461, 4.968, 14.81], [5.513, 4.686, 11.405], [3.283, 0.822, 10.562], [1.352, 7.004, 6.192], [7.817, 1.752, 5.955], [5.42, 7.312, 5.105], [9.778, 3.491, 6.24], [8.911, 9.567, 12.372], [3.579, 0.453, 5.749], [8.024, 0.403, 10.187], [2.006, 3.444, 6.129], [4.912, 7.819, 11.22], [9.753, 10.49, 5.598], [1.272, 7.04, 7.826], [3.601, 8.11, 12.12], [5.799, 8.831, 5.671], [2.708, 10.14, 9.609], [2.869, 7.014, 5.644], [2.031, 1.234, 11.561], [7.788, 0.97, 8.721], [6.238, 1.427, 8.51], [0.658, 9.84, 6.094], [8.37, 4.794, 9.962], [2.009, 0.063, 5.539], [0.883, 3.444, 10.982], [0.725, 9.852, 7.703], [6.052, 8.82, 11.883], [8.379, 7.102, 11.617], [3.978, 0.544, 7.327], [3.627, 3.347, 5.952], [1.656, 5.114, 14.576], [0.491, 9.218, 10.453], [5.976, 8.555, 7.264], [4.214, 4.76, 5.353], [7.401, 4.099, 7.463], [9.447, 4.922, 12.332], [5.417, 6.311, 11.62], [3.852, 1.959, 9.567], [9.141, 5.804, 10.975], [1.092, 5.909, 9.011], [8.486, 0.483, 11.723], [4.065, 4.097, 11.825], [1.07, 10.118, 9.275], [6.708, 4.18, 12.366], [4.566, 9.791, 5.188], [4.319, 6.324, 5.848], [0.572, 1.192, 9.475], [2.348, 5.721, 10.026], [6.9, 4.342, 22.364], [9.488, 2.589, 23.462], [4.238, 9.591, 23.455], [0.561, 4.458, 17.491], [9.49, 9.589, 23.46], [8.341, 0.842, 23.888], [5.491, 6.09, 21.879], [2.77, 6.091, 22.075], [1.654, 4.342, 22.366], [2.811, 6.23, 19.656], [0.168, 2.566, 16.243], [8.912, 6.289, 19.988], [9.487, 6.088, 23.461], [5.532, 4.345, 23.838], [1.808, 7.855, 20.308], [2.374, 4.315, 20.287], [0.281, 7.844, 23.828], [4.537, 6.843, 19.062], [1.735, 5.924, 18.109], [1.654, 7.842, 22.358], [0.595, 9.115, 17.395], [8.34, 4.342, 23.89], [5.23, 3.979, 16.966], [0.281, 4.337, 23.836], [1.189, 0.486, 14.169], [3.875, 2.607, 15.189], [1.825, 1.924, 15.21], [9.122, 2.389, 20.195], [4.084, 1.467, 19.181], [6.903, 7.837, 22.36], [5.11, 8.712, 16.602], [2.767, 2.594, 22.078], [7.863, 3.606, 16.849], [2.295, 3.276, 17.541], [5.767, 9.686, 19.123], [0.243, 2.584, 21.88], [2.329, 2.562, 19.323], [8.022, 6.088, 22.068], [7.264, 7.584, 20.131], [5.488, 2.6, 21.879], [6.904, 0.842, 22.36], [2.767, 9.592, 22.067], [0.738, 9.464, 19.417], [5.53, 0.843, 23.827], [2.205, 4.691, 11.706], [4.02, 10.193, 19.908], [8.341, 7.835, 23.888], [8.35, 4.274, 20.263], [8.016, 2.594, 22.073], [3.091, 7.846, 23.885], [1.826, 0.665, 20.211], [4.238, 2.593, 23.465], [9.678, 8.221, 19.822], [1.652, 0.842, 22.361], [7.493, 1.03, 20.263], [3.09, 0.84, 23.886], [9.714, 0.356, 19.415], [0.24, 9.593, 21.874], [5.531, 7.842, 23.831], [8.042, 9.612, 19.578], [8.74, 2.22, 15.787], [3.09, 4.345, 23.895], [4.239, 6.092, 23.464], [5.974, 7.822, 18.112], [5.49, 9.588, 21.872], [8.004, 5.335, 14.836], [2.534, 8.36, 15.35], [0.18, 3.044, 19.08], [0.246, 6.087, 21.881], [7.601, 0.742, 16.184], [0.281, 0.837, 23.834], [8.014, 9.589, 22.078], [9.552, 5.764, 18.213], [1.617, 3.613, 13.929], [2.721, 0.527, 16.492], [7.136, 0.92, 12.542], [8.132, 4.366, 13.354], [8.486, 2.793, 13.972], [5.115, 10.182, 14.217], [7.865, 8.795, 17.795], [4.88, 7.665, 14.46], [2.892, 9.344, 18.497], [5.305, 0.722, 16.501], [9.942, 7.767, 13.76], [3.046, 5.185, 15.484], [9.175, 7.421, 16.081], [6.735, 4.812, 16.173], [7.414, 8.002, 14.109], [5.714, 10.411, 12.611], [1.31, 9.032, 12.718], [0.445, 5.408, 15.631], [1.826, 6.026, 13.232], [2.235, 9.354, 16.721], [6.872, 6.382, 16.967]]}, "structure_after_r2SCAN": {"cell_angstrom": [10.5, 10.5, 29.0], "elements": "Si O Si O O Si Si O Si O O O O Si O Si O O O O Si O Si O O Si Si Si O O O O Si O O Si O O O Si O O O Si O Si O O O O O O O Si Si O O O O O O O Si Si Si O Si O O Si O O Hf Hf Hf Hf Hf O O O Hf Hf O Hf Hf O O O O O O Hf O O O O O O Hf Hf O Hf O O O O O O Hf O O O Hf O Hf O Hf Hf O O O O O Hf O Hf O O O O O Hf Hf O Hf Hf O O O O O O O O O O O O Ge O O O Ac O Ac O O Ac Ge O Ge Ac O O Ge O", "tags": "1111001010010000000001011110000101010010101000101011001100011111111100112221222221112211211212121111121211121212221211212212121212211221211121221111111111111111111111", "positions_angstrom": [[7.18, 4.805, 8.91], [4.53, 0.302, 11.502], [0.686, 1.759, 10.95], [9.864, 1.313, 11.794], [0.617, 8.298, 5.596], [5.634, 7.336, 8.277], [4.58, 3.733, 15.444], [6.863, 6.361, 8.727], [8.658, 7.916, 12.835], [8.092, 10.269, 7.673], [0.619, 5.64, 5.732], [4.917, 7.921, 9.589], [3.835, 1.949, 5.106], [0.667, 4.243, 6.562], [4.625, 6.351, 7.451], [8.202, 0.136, 6.078], [4.425, 3.103, 7.348], [7.179, 9.641, 5.266], [0.771, 4.534, 8.161], [8.822, 2.155, 8.307], [4.677, 1.736, 8.186], [5.972, 4.165, 9.791], [8.435, 2.931, 6.94], [10.621, 6.206, 10.175], [5.778, 4.589, 14.674], [5.654, 4.546, 11.345], [3.331, 0.71, 10.541], [1.352, 7.004, 6.192], [7.817, 1.752, 5.955], [5.42, 7.312, 5.105], [9.778, 3.491, 6.24], [8.944, 9.443, 12.321], [3.579, 0.453, 5.749], [8.056, 0.365, 10.164], [2.006, 3.444, 6.129], [5.022, 7.685, 11.169], [9.753, 10.49, 5.598], [1.272, 7.04, 7.826], [3.736, 7.934, 12.088], [5.799, 8.831, 5.671], [2.727, 10.037, 9.602], [2.869, 7.014, 5.644], [2.096, 1.103, 11.571], [7.788, 0.97, 8.721], [6.238, 1.427, 8.51], [0.658, 9.84, 6.094], [8.504, 4.79, 9.832], [2.009, 0.063, 5.539], [0.975, 3.327, 10.946], [0.725, 9.852, 7.703], [6.186, 8.658, 11.81], [8.451, 6.976, 11.503], [3.978, 0.544, 7.327], [3.627, 3.347, 5.952], [1.955, 4.817, 14.432], [0.483, 9.115, 10.383], [5.976, 8.555, 7.264], [4.214, 4.76, 5.353], [7.401, 4.099, 7.463], [9.595, 4.794, 12.232], [5.537, 6.172, 11.547], [3.856, 1.901, 9.582], [9.276, 5.712, 10.91], [1.197, 5.878, 8.986], [8.538, 0.37, 11.695], [4.228, 3.931, 11.781], [1.087, 10.05, 9.259], [6.891, 4.041, 12.236], [4.566, 9.791, 5.188], [4.319, 6.324, 5.848], [0.626, 1.124, 9.474], [2.515, 5.603, 9.904], [7.233, 3.844, 22.119], [9.82, 2.09, 23.217], [4.57, 9.093, 23.21], [0.784, 4.054, 17.263], [9.822, 9.09, 23.215], [8.673, 0.344, 23.643], [5.824, 5.591, 21.634], [3.102, 5.592, 21.83], [1.986, 3.844, 22.121], [3.114, 5.74, 19.429], [0.407, 2.307, 16.068], [9.145, 5.829, 19.723], [9.819, 5.589, 23.216], [5.864, 3.846, 23.594], [2.137, 7.385, 20.08], [2.686, 3.803, 20.045], [0.614, 7.345, 23.583], [4.816, 6.403, 18.867], [2.03, 5.459, 17.915], [1.986, 7.344, 22.113], [0.835, 8.724, 17.198], [8.672, 3.844, 23.645], [5.506, 3.537, 16.8], [0.613, 3.839, 23.591], [1.19, 0.252, 14.185], [4.155, 2.249, 14.969], [2.078, 1.649, 15.086], [9.401, 1.918, 19.922], [4.363, 0.989, 18.952], [7.235, 7.338, 22.115], [5.343, 8.31, 16.44], [3.099, 2.095, 21.833], [8.152, 3.125, 16.617], [2.571, 2.851, 17.272], [6.046, 9.237, 18.952], [0.575, 2.086, 21.635], [2.602, 2.078, 19.019], [8.354, 5.589, 21.823], [7.534, 7.129, 19.93], [5.82, 2.101, 21.634], [7.236, 0.343, 22.115], [3.099, 9.094, 21.822], [1.014, 8.98, 19.196], [5.862, 0.345, 23.582], [2.379, 4.532, 11.56], [4.28, 9.708, 19.668], [8.673, 7.336, 23.643], [8.597, 3.79, 20.04], [8.349, 2.095, 21.828], [3.423, 7.347, 23.64], [2.126, 0.173, 19.988], [4.57, 2.095, 23.22], [9.97, 7.72, 19.623], [1.984, 0.343, 22.116], [7.775, 0.557, 20.038], [3.423, 0.342, 23.641], [10.008, -0.116, 19.216], [0.572, 9.094, 21.63], [5.864, 7.344, 23.586], [8.325, 9.144, 19.363], [9.045, 1.788, 15.49], [3.422, 3.846, 23.65], [4.571, 5.594, 23.219], [6.226, 7.41, 17.891], [5.822, 9.089, 21.627], [8.275, 5.031, 14.752], [2.729, 8.055, 15.131], [0.468, 2.569, 18.859], [0.579, 5.588, 21.636], [7.922, 0.332, 15.956], [0.613, 0.338, 23.589], [8.346, 9.09, 21.833], [9.808, 5.299, 17.99], [1.867, 3.328, 13.792], [2.917, 0.208, 16.383], [7.172, 0.782, 12.51], [8.315, 4.149, 13.223], [8.623, 2.549, 13.782], [5.214, 9.906, 14.127], [8.121, 8.374, 17.602], [5.042, 7.288, 14.285], [3.157, 8.887, 18.258], [5.586, 0.405, 16.333], [10.098, 7.58, 13.55], [3.37, 4.847, 15.309], [9.413, 7.077, 15.836], [7.033, 4.39, 16.045], [7.586, 7.721, 14.026], [5.784, 10.226, 12.538], [1.458, 8.874, 12.582], [0.749, 5.109, 15.483], [2.088, 5.788, 13.134], [2.465, 9.021, 16.511], [7.158, 5.907, 16.928]]}, "run_times": ["melt and quench of 2 cells with the learned potential PET-MAD, 64 runs (166 atoms): 2,563 to 6,130 s each on 4 vCPUs (AMD EPYC, Intel Xeon).", "r²SCAN relaxation, 128 runs (166 atoms): 280 to 3,673 s each on 16 vCPUs (AMD EPYC, Intel Xeon).", "HSE06 single point, 4 runs (166 atoms): 729 to 1,142 s each on 16 vCPUs (AMD EPYC)."]}